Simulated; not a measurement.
{"material": "amorphous Zr₀.₇P₀.₃O₁.₃₁N₀.₅₆ on monolayer WSe₂", "family": "amorphous insulators on monolayer channels", "design": {"channel": "WSe2", "host": "Zr", "guest": "P", "share": 0.3, "nitrogen": 0.3}, "what": "one cell of amorphous Zr₀.₇P₀.₃O₁.₃₁N₀.₅₆", "formula": "Zr26N21O48P11", "method": "Quenched from the melt with the learned potential PET-MAD, which also gave the vibrations, and relaxed with its cell in r²SCAN (our DFT code). The gap with vibrations is from one snapshot, so its difference from the gap at rest is noisy. A gap is at Γ. It passes over one filled level for every 20 anions, and up to as many empty ones that are spread over fewer than ten atoms. The optical permittivity is from r²SCAN in VASP.", "check_against_measurements": {"summary": "This method failed its check, against 20 barriers for holes by photoemission on MoS₂ and WS₂ of one or more layers. A change of insulator was 1.31 eV off (root mean square), where 0.5 was allowed and predicting no change gives 1.28. The values were 1.0 eV off, and the worst, one each of TiO₂ and ZnO, 2.5 eV. Three changes of channel on silica were 0.95 eV off, against 0.57. Six conduction edges by internal photoemission were from 0.4 eV too low to 1.4 eV too high. These figures are from before hydrogen was tethered to the anions in the melt. The channel's gap, which the barrier for electrons subtracts, is unchecked, as are the density, the permittivity and the bonds.", "properties": {}}, "caveats": ["By our own rule, a cell is partly crystallised if its cations' strongest Bragg peak is over half a perfect crystal's. Glassy ones have 0.15 to 0.4 of it, and some lie between.", "The hybrid's gaps of these glasses can miss those of real films by about 2 eV either way. Silica's is 9.9 eV against a measured 8.9 (Afanas'ev and Stesmans, 2000)."], "quench_ps": 14.7, "partly_crystallised": false, "density_g_cm3": 4.322, "optical_permittivity_zz": 4.406, "gap_ev": {"r2scan": 3.093, "hse06": 3.998, "dielectric_dependent_pbe0": 4.559, "dielectric_dependent_pbe0_with_vibrations": 4.209}, "cations": {"P": {"anions_around": 4.0, "median_bond_angstrom": 1.588}, "Zr": {"anions_around": 6.231, "median_bond_angstrom": 2.153}}, "largest_force_left_ev_angstrom": 0.042, "structure_from_learned_potential": {"lattice_angstrom": [[11.383, 0.0, 0.0], [0.0, 11.383, 0.0], [0.0, 0.0, 11.383]], "sites_fractional": [["Zr", 0.9832, 0.177, 0.6707], ["Zr", 0.8125, 0.2138, 0.4254], ["P", 0.846, 0.8115, 0.0484], ["O", 0.3583, 0.6941, 0.8642], ["N", 0.9104, 0.4066, 0.4327], ["Zr", 0.1043, 0.4338, 0.4575], ["O", 0.5326, 0.7306, 0.9877], ["Zr", 0.9891, 0.689, 0.2657], ["N", 0.5971, 0.0373, 0.9823], ["O", 0.6443, 0.229, 0.3912], ["O", 0.8381, 0.6922, 0.9776], ["Zr", 0.419, 0.8056, 0.653], ["N", 0.7452, 0.2774, 0.8926], ["Zr", 0.6531, 0.6048, 0.579], ["N", 0.834, 0.2403, 0.5943], ["O", 0.5341, 0.1817, 0.6264], ["O", 0.4143, 0.4198, 0.292], ["O", 0.0403, 0.7486, 0.7162], ["N", 0.8512, 0.5763, 0.2624], ["Zr", 0.6703, 0.6329, 0.0284], ["O", 0.6584, 0.9011, 0.3208], ["P", 0.6568, 0.3803, 0.8364], ["N", 0.0703, 0.6264, 0.4129], ["N", 0.9651, 0.8256, 0.1187], ["O", 0.2691, 0.1515, 0.0216], ["Zr", 0.4754, 0.1825, 0.0331], ["Zr", 0.9695, 0.6869, 0.5609], ["Zr", 0.508, 0.2577, 0.2967], ["O", 0.4876, 0.9676, 0.604], ["P", 0.8912, 0.3065, 0.9185], ["P", 0.2716, 0.1727, 0.4636], ["N", 0.9647, 0.3291, 0.8013], ["N", 0.316, 0.4092, 0.6657], ["N", 0.4908, 0.1071, 0.1917], ["N", 0.6309, 0.031, 0.7645], ["O", 0.3951, 0.1969, 0.4155], ["P", 0.584, 0.0568, 0.6308], ["O", 0.2858, 0.1666, 0.5992], ["O", 0.6997, 0.5045, 0.4082], ["Zr", 0.7621, 0.2777, 0.1067], ["P", 0.4215, 0.7854, 0.9392], ["O", 0.5638, 0.7147, 0.6805], ["N", 0.9106, 0.1776, 0.9871], ["O", 0.7905, 0.3554, 0.265], ["P", 0.3569, 0.5164, 0.5861], ["P", 0.253, 0.2849, 0.9862], ["O", 0.5346, 0.324, 0.8274], ["Zr", 0.1395, 0.4044, 0.7431], ["O", 0.5897, 0.3015, 0.1127], ["N", 0.0627, 0.3227, 0.6007], ["Zr", 0.0646, 0.9882, 0.385], ["O", 0.3715, 0.7904, 0.4873], ["O", 0.1154, 0.8458, 0.5057], ["O", 0.1534, 0.8041, 0.9115], ["O", 0.6198, 0.6011, 0.1854], ["Zr", 0.0724, 0.1401, 0.0813], ["Zr", 0.397, 0.2505, 0.7191], ["O", 0.1485, 0.8339, 0.2779], ["O", 0.1362, 0.987, 0.0243], ["O", 0.8957, 0.858, 0.5863], ["N", 0.4529, 0.8892, 0.8458], ["O", 0.6778, 0.7405, 0.4688], ["O", 0.2476, 0.8691, 0.7186], ["Zr", 0.1413, 0.8175, 0.0867], ["N", 0.726, 0.8057, 0.1251], ["Zr", 0.0572, 0.4888, 0.0314], ["Zr", 0.7874, 0.0631, 0.8796], ["N", 0.1277, 0.5328, 0.8775], ["O", 0.8997, 0.0346, 0.7559], ["O", 0.246, 0.2844, 0.8475], ["O", 0.7564, 0.1167, 0.1758], ["O", 0.2293, 0.0547, 0.4119], ["Zr", 0.0651, 0.9198, 0.6683], ["O", 0.0709, 0.5366, 0.6295], ["P", 0.8152, 0.4682, 0.3452], ["P", 0.5251, 0.0136, 0.8613], ["O", 0.1902, 0.2695, 0.4221], ["Zr", 0.2508, 0.9788, 0.8737], ["N", 0.8296, 0.5892, 0.6066], ["Zr", 0.7063, 0.7115, 0.2908], ["O", 0.3435, 0.8418, 0.0346], ["N", 0.2853, 0.5225, 0.4615], ["O", 0.7038, 0.4249, 0.7178], ["Zr", 0.6364, 0.9925, 0.1716], ["O", 0.3685, 0.3412, 0.0225], ["O", 0.1283, 0.0548, 0.782], ["Zr", 0.1852, 0.679, 0.7918], ["O", 0.3131, 0.6338, 0.6497], ["O", 0.8798, 0.7969, 0.3591], ["O", 0.3224, 0.6281, 0.2739], ["N", 0.1335, 0.32, 0.0469], ["O", 0.6516, 0.4858, 0.9225], ["O", 0.0464, 0.0578, 0.5521], ["N", 0.4146, 0.1052, 0.8508], ["P", 0.3097, 0.5001, 0.3174], ["O", 0.0994, 0.6351, 0.1244], ["O", 0.8791, 0.0448, 0.3998], ["Zr", 0.7774, 0.9076, 0.4663], ["O", 0.0514, 0.0991, 0.2421], ["O", 0.6861, 0.043, 0.5456], ["N", 0.8906, 0.4061, 0.0211], ["Zr", 0.8843, 0.4169, 0.6307], ["O", 0.1909, 0.4482, 0.2804], ["O", 0.8335, 0.9155, 0.9597], ["Zr", 0.2327, 0.7302, 0.4078], ["O", 0.489, 0.5159, 0.5626]]}, "structure_after_r2scan": {"lattice_angstrom": [[11.232, 0.479, 0.207], [0.479, 11.315, 0.066], [0.207, 0.066, 11.436]], "sites_fractional": [["Zr", 0.9703, 0.1798, 0.6732], ["Zr", 0.8732, 0.2135, 0.3938], ["P", 0.8498, 0.808, 0.0585], ["O", 0.3552, 0.6864, 0.8788], ["N", 0.9539, 0.3993, 0.4135], ["Zr", 0.127, 0.4281, 0.4705], ["O", 0.5412, 0.7213, 0.9865], ["Zr", 0.0024, 0.6935, 0.2699], ["N", 0.572, 0.0248, 0.9907], ["O", 0.7033, 0.2184, 0.3147], ["O", 0.876, 0.6821, 0.9935], ["Zr", 0.4113, 0.8145, 0.6532], ["N", 0.7258, 0.2818, 0.8933], ["Zr", 0.6308, 0.5934, 0.5765], ["N", 0.8374, 0.2449, 0.5597], ["O", 0.5378, 0.1799, 0.6441], ["O", 0.4411, 0.4151, 0.3113], ["O", 0.0455, 0.7451, 0.7056], ["N", 0.908, 0.5583, 0.2222], ["Zr", 0.6984, 0.6098, 0.0149], ["O", 0.6632, 0.9009, 0.324], ["P", 0.6379, 0.3865, 0.8261], ["N", 0.0804, 0.6386, 0.4203], ["N", 0.9558, 0.84, 0.1383], ["O", 0.2574, 0.1839, 0.0562], ["Zr", 0.4554, 0.1823, 0.0483], ["Zr", 0.9555, 0.6851, 0.5588], ["Zr", 0.5275, 0.2457, 0.3029], ["O", 0.4867, 0.9692, 0.6167], ["P", 0.8645, 0.3254, 0.9162], ["P", 0.3056, 0.1643, 0.4781], ["N", 0.9365, 0.3395, 0.7932], ["N", 0.2899, 0.4088, 0.6663], ["N", 0.4866, 0.1044, 0.203], ["N", 0.624, 0.0168, 0.7792], ["O", 0.4363, 0.1743, 0.4371], ["P", 0.5851, 0.0493, 0.6452], ["O", 0.3013, 0.156, 0.6122], ["O", 0.7487, 0.4978, 0.3669], ["Zr", 0.7493, 0.2752, 0.1176], ["P", 0.421, 0.7738, 0.9484], ["O", 0.5586, 0.7125, 0.6809], ["N", 0.908, 0.2071, 0.9956], ["O", 0.8644, 0.3389, 0.2363], ["P", 0.3502, 0.5125, 0.5981], ["P", 0.2356, 0.3141, 0.0014], ["O", 0.5157, 0.3364, 0.8192], ["Zr", 0.1138, 0.406, 0.7536], ["O", 0.5718, 0.2966, 0.1203], ["N", 0.0656, 0.3127, 0.607], ["Zr", 0.0975, 0.999, 0.3856], ["O", 0.3712, 0.7948, 0.4918], ["O", 0.1255, 0.8584, 0.5035], ["O", 0.1413, 0.8251, 0.9144], ["O", 0.6523, 0.566, 0.1673], ["Zr", 0.0648, 0.1722, 0.0975], ["Zr", 0.3887, 0.253, 0.7332], ["O", 0.1558, 0.8443, 0.2788], ["O", 0.1341, 0.0127, 0.0322], ["O", 0.894, 0.8635, 0.5809], ["N", 0.4354, 0.8851, 0.8543], ["O", 0.6025, 0.6832, 0.4295], ["O", 0.2381, 0.8707, 0.7198], ["Zr", 0.1414, 0.8326, 0.0905], ["N", 0.7222, 0.7896, 0.1234], ["Zr", 0.0142, 0.528, 0.0317], ["Zr", 0.7709, 0.0643, 0.9015], ["N", 0.1009, 0.5471, 0.8733], ["O", 0.883, 0.046, 0.7667], ["O", 0.2294, 0.2937, 0.8639], ["O", 0.7487, 0.0941, 0.1084], ["O", 0.2585, 0.0552, 0.4211], ["Zr", 0.0518, 0.9184, 0.6625], ["O", 0.042, 0.5259, 0.6239], ["P", 0.872, 0.4565, 0.3109], ["P", 0.5083, 0.0042, 0.87], ["O", 0.233, 0.2731, 0.4333], ["Zr", 0.234, 0.9863, 0.8668], ["N", 0.8114, 0.5923, 0.5891], ["Zr", 0.7064, 0.6792, 0.2902], ["O", 0.3378, 0.8258, 0.0495], ["N", 0.2973, 0.5322, 0.4676], ["O", 0.6933, 0.4193, 0.7053], ["Zr", 0.6331, 0.9782, 0.1662], ["O", 0.3529, 0.3636, 0.0243], ["O", 0.1113, 0.0617, 0.7702], ["Zr", 0.184, 0.6853, 0.807], ["O", 0.3095, 0.6346, 0.6591], ["O", 0.853, 0.7493, 0.381], ["O", 0.3378, 0.6254, 0.276], ["N", 0.1063, 0.3549, 0.0541], ["O", 0.6228, 0.4993, 0.8992], ["O", 0.0366, 0.0656, 0.5432], ["N", 0.3953, 0.1059, 0.8617], ["P", 0.3282, 0.4998, 0.3261], ["O", 0.1104, 0.6531, 0.1161], ["O", 0.8974, 0.024, 0.3771], ["Zr", 0.7863, 0.9176, 0.4462], ["O", 0.0459, 0.1429, 0.2684], ["O", 0.6878, 0.0292, 0.5561], ["N", 0.8443, 0.4384, 0.0031], ["Zr", 0.8781, 0.4184, 0.612], ["O", 0.215, 0.4477, 0.2907], ["O", 0.8314, 0.9017, 0.9583], ["Zr", 0.2425, 0.7281, 0.4122], ["O", 0.4856, 0.4879, 0.5881]]}, "run_times": ["r²SCAN and HSE06 on the channel in our DFT code, 2 runs (3 to 12 atoms): 24 to 45 s each on 16 vCPUs (AMD EPYC, Intel Xeon).", "melt, quench and vibrations of the glass with PET-MAD, 6 runs (106 atoms): 2,125 to 3,042 s each on 4 vCPUs (AMD EPYC).", "r²SCAN relaxation of the glass in our DFT code, 6 runs (106 atoms): 198 to 1,381 s each on 16 vCPUs (AMD EPYC, Intel Xeon).", "levels of the glass in our DFT code, once with HSE06 and twice with dielectric-dependent PBE0, 6 runs (106 atoms): 187 to 373 s each on 16 vCPUs (AMD EPYC).", "melt and quench of the film with PET-MAD, 16 runs (135 atoms): 894 to 3,313 s each on 4 vCPUs (AMD EPYC, Intel Xeon).", "relaxation of the sheet on the film with PET-MAD and D3, 16 runs (171 atoms): 545 to 846 s each on 4 vCPUs (AMD EPYC).", "r²SCAN+rVV10 relaxation of the stack in our DFT code, 16 runs (171 atoms): 83 to 213 s each on 16 vCPUs (AMD EPYC, Intel Xeon)."]}